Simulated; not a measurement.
{"formula": "C8H10CoN4O6S2", "space_group": "P-1", "property": "lattice thermal conductivity", "of": {"temperature_K": 600}, "method": {"name": "the phonons' Boltzmann equation with three-phonon, four-phonon and isotope scattering but none by spins, and wave-like tunnelling between branches, on forces from r²SCAN+rVV10", "program": "The DFT code, phono3py 4.13 and FourPhonon 1.3, with our own scripts for the force constants", "known_error": "In our tests near 300 K, some in PBEsol, crystals that were too anharmonic for this method or had imaginary modes came out at 0.3 to 4 times the measured value."}, "notes": ["The forces are those of the ferromagnetic state that was calculated, at 0 K. Heat that the spins carry is left out, and so is their scattering of phonons. That scattering would lower the lattice's part, above all where the spins are disordered. In our test at 300 K, MnF₂, MnO and MnTe, and NiO and Fe₂O₃ with a U, came out at 0.7 to 1.4 times their measured conductivities, but Cr₂O₃ at 3.4 times.", "An element's sites are numbered in the order in which the structure lists them.", "Wavevectors q are in the reciprocal axes of the conventional cell.", "The remaining notes are on the crystal's structure and ground state.", "Without a U, the gap in r²SCAN+rVV10 of a compound with moments on an open d shell can be several times too narrow.", "r²SCAN+rVV10 can choose the wrong magnetic order, or give one to a crystal that really has none."], "caution": "Some of these results are doubtful; see the notes after them.", "structure": {"cell": {"a": 6.889, "b": 6.9, "c": 7.219, "alpha": 91.38, "beta": 103.83, "gamma": 114.4}, "sites": [["Co", "1a", 0, 0, 0], ["C", "2i", 0.1071, 0.7993, 0.6533], ["C", "2i", 0.1831, 0.6519, 0.7285], ["C", "2i", 0.2617, 0.8003, 0.3849], ["C", "2i", 0.3112, 0.591, 0.6391], ["O", "2i", -0.0005, 0.8788, 0.7242], ["O", "2i", 0.2424, 0.2843, 0.9875], ["O", "2i", 0.4009, 0.4678, 0.702], ["N", "2i", 0.1486, 0.8643, 0.4808], ["N", "2i", 0.346, 0.6689, 0.4693], ["H", "2i", 0.089, 0.9688, 0.4151], ["H", "2i", 0.1531, 0.5937, 0.861], ["H", "2i", 0.2966, 0.3362, 0.8747], ["H", "2i", 0.362, 0.3648, 0.1031], ["H", "2i", 0.4388, 0.6198, 0.4032], ["S", "2i", 0.2997, 0.8821, 0.1728]], "relaxed_in": "r²SCAN+rVV10", "starting_structure": "a measured one from the Crystallography Open Database"}, "values": {"conductivity_W_per_m_K": null}, "ground_state": {"method": "r²SCAN+rVV10", "program": "dft", "energy_above_hull_meV_per_atom": 133, "magnetic_order": "ferromagnetic", "kind_of_order_is_decided_in_this_method": false}, "notes_on_the_results": {"notes": ["The conductivity isn't settled, since the calculation gives its phonons a mean width of 22.2% of their frequencies, counting none as over 100%, which is too wide for the method, whose limit is 8%. That width may be the method's error, since the crystal has stiff bonds, with phonons up to 3510 cm⁻¹, and where such bonds swing, as in a molecular ion, this method can overstate four-phonon scattering. Without four-phonon scattering, whose calculated rates are unsure once they are so high, the mean width would be 4.6%. The fitted force constants give no imaginary phonon.", "Much of the heat would pass by tunnelling between modes, which this method overestimates in a crystal of weakly bound layers, chains or molecules. The solution itself came to 1.45 W/(m K), as a mean over directions. That and the figures below may be far off, and count as no values. In our tests, crystals that were too anharmonic mostly came out at 0.4 to 0.9 times their measured conductivities, but CuI at 4 times. The force constants were fitted to the forces in 142 randomly displaced supercells, with Born charges found by perturbation theory with PBEsol+U, on the crystal as relaxed in that, with a U of 3.32 eV on Co.", "By direction, the solution came to 1.46 W/(m K) along a, 1.46 along b and 1.85 along c, and its principal values are 0.79, 1.68 and 1.88. The lowest lies 32° from the normal to b and c. The lowest isn't settled, since much of it is tunnelling between modes, which this method overestimates across weakly bound layers or chains. The middle principal value, 1.68, may be too high, since 72% of it is tunnelling between modes, which this method overestimates across weakly bound chains or molecules.", "The heat capacity is 2.88 MJ/(m³ K). In displacements as large as classical thermal motion's, the cubic forces are 18% of the harmonic ones. The strongest bonds set that figure, which says little of a loosely held atom. Over all the modes, most of which carry little heat, the phonons' widths are on average 22.2% of their frequencies, and would be 4.6% without four-phonon scattering. Four-phonon collisions make 44% of the scattering of those that carry the heat.", "Half of the heat is carried by phonons below 47 cm⁻¹, and nine tenths below 148, in a spectrum that reaches 3510 and whose widest gap runs from 1694 to 2968. Half is carried by free paths of over 4.5 nm, in modes that hold 0.51% of the heat capacity. Half is carried by phonons that are faster than 2.9 km/s, and half by those that live longer than 1.6 ps. These medians follow whichever modes still carry the heat, so more scattering can raise them.", "By frequency, in steps of 50 cm⁻¹ from zero, the shares of the heat are 54, 29, 7, 3, 1, 0 and 1%, with 4% above 350. By branch, counted from the lowest at each wavevector, the first 6 carry 29, 24, 27, 2, 2 and 2%, and the other 87 together 15%.", "These are the 8 modes with the largest shares of the heat on this mesh of 125 wavevectors, each with its number of equivalent wavevectors, its frequency, speed and lifetime, and their joint share: branch 3 at q = (0, 1/5, 0), ×2, 47 cm⁻¹, 5.2 km/s, 3.3 ps, 9.4%; branch 3 at q = (0, 0, 1/5), ×2, 51 cm⁻¹, 5.1 km/s, 2.4 ps, 6.0%; branch 1 at q = (0, 1/5, 0), ×2, 30 cm⁻¹, 2.9 km/s, 4.1 ps, 3.5%; branch 2 at q = (1/5, 0, 0), ×2, 35 cm⁻¹, 3.2 km/s, 3.1 ps, 3.4%; branch 3 at q = (1/5, 0, 0), ×2, 45 cm⁻¹, 4.0 km/s, 1.9 ps, 3.1%; branch 2 at q = (0, 1/5, 0), ×2, 34 cm⁻¹, 3.1 km/s, 3.1 ps, 3.0%; branch 2 at q = (1/5, 0, −1/5), ×2, 47 cm⁻¹, 3.8 km/s, 1.9 ps, 2.8%; branch 2 at q = (0, 0, 1/5), ×2, 29 cm⁻¹, 3.2 km/s, 2.6 ps, 2.5%. The modes nearest Γ also stand for the longer waves that the mesh misses, so their shares, and those of the lowest frequencies, depend on the mesh. The four-phonon rates are sampled at random, so the lifetime and share of a mode that is scattered mostly that way can be far off.", "It would be 33% higher without four-phonon scattering, the same with one isotope of each element, and the same by relaxation times. Tunnelling between modes gives 73% of it, or 1.1 W/(m K), which is left out of the shares of the heat above. Our own correction for the longest sound waves, which phono3py's mesh samples poorly, gives 6% of the conductivity. In grains of 100 nm, whose walls scatter every phonon, it is 1.42 W/(m K), or 98% as much. That includes 1.1 W/(m K) of tunnelling, which was calculated again with the walls' scattering added to the modes' widths. Of the heat in those grains, tunnelling aside, half is carried below 48 cm⁻¹ and nine tenths below 158, and the lowest three branches carry 78%. Tunnelling isn't calculated again for the mean values without four-phonon scattering and with one isotope of each element, but is held at 1.1 W/(m K).", "By the fitted force constants, the lowest optical mode at Γ is 97 cm⁻¹, with 71% of its kinetic energy on O (45% on O2 and 21% on O1) and 14% on S; and the lowest mode of the waves that double the cell, at q = (1/2, 1/2, 0), is 35 cm⁻¹, with 35% of its kinetic energy on O (15% on O1 and 13% on O3), 24% on Co, 17% on C, 12% on S and 11% on N. Under 40 cm⁻¹ the fit can be off by tens of cm⁻¹, and can hide a weak instability. A mode can be low because its atoms are heavy, so these shares needn't show which atom is held most loosely.", "At 600 K its phonons are strongly damped. Heat then also shifts their frequencies, which is left out, and can change the value by a third or more. The widths and the four-phonon share may be too high, and the conductivity too low, since the crystal has stiff bonds, with phonons up to 3510 cm⁻¹, and where such bonds swing, as in a molecular ion, this method can overstate four-phonon scattering. Hydrogen's zero-point motion is large, and its effect on the force constants is left out. In our test, r²SCAN gave LiH 1.5 times its measured conductivity, and NaH 3 times a pressed pellet's.", "A separate calculation of its harmonic spectrum, by frozen waves, found no imaginary mode at its own wavevectors.", "The remaining notes are on the crystal's structure and ground state.", "The magnetic order is undecided, since the lowest states are too close to rank with confidence.", "The gap depends on the order: in r²SCAN+rVV10 and on the same k-points, another state, with opposed spins and no net moment, has a gap that is 0.06 eV wider."]}, "run_times": {"this_property": ["Drawing of randomly displaced supercells: 10 s on 4 vCPUs (AMD EPYC).", "r²SCAN+rVV10 single point, 146 runs (spin-polarised): from 16 s (93 atoms, 6 k-points) to 2.2 min (93 atoms, 18 k-points) on 16 vCPUs, summing to 93 min.", "PBEsol+U single point, 2 runs (31 atoms, 36 k-points, spin-polarised): 11 s each on 16 vCPUs (AMD EPYC).", "PBEsol+U search for the lowest filling of the orbitals (31 atoms, 12 k-points, spin-polarised, light settings): 15 s on 4 vCPUs (AMD EPYC).", "PBEsol+U relaxation, 2 runs (31 atoms, spin-polarised): 23 s (36 k-points, 12 steps) and 33 s (150 k-points, 2 steps) on 16 vCPUs (AMD EPYC).", "PBEsol+U single point with band energies, 3 runs (31 atoms, 150 k-points, spin-polarised): from 21 s (bands at 15 k-points) to 30 s (bands at 46 k-points) on 16 vCPUs (AMD EPYC), summing to 80 s.", "PBEsol+U DFPT permittivity and Born charges with their ground state (31 atoms, 60 k-points, further k-points of its own for the field's response, spin-polarised): 4.4 min on 16 vCPUs (AMD EPYC).", "phono3py and FourPhonon, phonon Boltzmann transport with three-phonon scattering and randomly sampled four-phonon processes, after a fit of force constants to given forces (31 atoms, 125 three-phonon q-points): 32 min on 32 vCPUs (AMD EPYC).", "Together these used 44 vCPU-hours."]}}